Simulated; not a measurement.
{"material": "amorphous B₀.₉Si₀.₁O₁.₅₅ on GaN", "family": "amorphous insulators on GaN and silicon carbide", "design": {"channel": "GaN", "host": "B", "guest": "Si", "share": 0.1, "nitrogen": 0}, "what": "one cell of amorphous B₀.₉Si₀.₁O₁.₅₅", "formula": "B46O79Si5", "method": "Quenched from the melt with the learned potential PET-MAD, which also gave the vibrations, and relaxed with its cell in r²SCAN (our DFT code). The gap with vibrations is from one snapshot, so its difference from the gap at rest is noisy. A gap is at Γ. It passes over one filled level for every 20 anions, and up to as many empty ones that are spread over fewer than ten atoms. The optical permittivity is from r²SCAN in VASP.", "check_against_measurements": {"summary": "Barriers for holes were compared with 18 photoemission values from three groups, mostly of simple oxides on GaN. A change of insulator within one group's values was 0.63 eV off, against 1.03 eV for predicting no change, but among the metal oxides alone it was hardly better than predicting no change. Barriers for electrons failed the same check (1.6 eV off, no better than no change), and oxynitrides, the interface's own dipole and the other properties are unchecked.", "properties": {"barrier for holes": {"bar": "missed, with an error in a change of 0.63 eV, where 0.5 was allowed and predicting no change gives 1.03", "least_change_taken_as_resolved": "0.65 eV"}}, "failed": {"barrier for electrons": "an error in a change of 1.63 eV, against a bar of 0.50 and 1.60 for predicting no change"}}, "known_limit": "Against 12 measured cases on GaN and SiC, ten of this method's conduction edges were within about 0.8 eV, as often high as low. MgO's was about 3 eV too low, and that of an oxide of Al and Ti 1.5 eV too high. So a change in the barrier for electrons between insulators was no better than predicting none.", "caveats": ["By our own rule, a cell is partly crystallised if its cations' strongest Bragg peak is over half a perfect crystal's. Glassy ones have 0.15 to 0.4 of it, and some lie between.", "The hybrid's gaps of these glasses can miss those of real films by about 2 eV either way. Silica's is 9.9 eV against a measured 8.9 (Afanas'ev and Stesmans, 2000), and MgO's barriers on GaN are 2.3 eV for holes and 0.1 for electrons, against a measured 1.2 and 2.8 (Supardan and colleagues, 2019)."], "quench_ps": 13.8, "partly_crystallised": false, "density_g_cm3": 1.613, "optical_permittivity_zz": 1.943, "gap_ev": {"r2scan": 6.643, "hse06": 7.7, "dielectric_dependent_pbe0": 11.124, "dielectric_dependent_pbe0_with_vibrations": 10.489}, "cations": {"B": {"anions_around": 2.978, "median_bond_angstrom": 1.365}, "Si": {"anions_around": 4.0, "median_bond_angstrom": 1.616}}, "largest_force_left_ev_angstrom": 0.051, "structure_from_learned_potential": {"lattice_angstrom": [[12.238, 0.0, 0.0], [0.0, 12.238, 0.0], [0.0, 0.0, 12.238]], "sites_fractional": [["B", 0.0812, 0.5478, 0.2608], ["Si", 0.2393, 0.7095, 0.8122], ["B", 0.0033, 0.6983, 0.5137], ["O", 0.7405, 0.8164, 0.8145], ["O", 0.2954, 0.2813, 0.0841], ["B", 0.5542, 0.518, 0.2891], ["B", 0.6133, 0.1303, 0.948], ["O", 0.4541, 0.9562, 0.5973], ["B", 0.3419, 0.3792, 0.0554], ["O", 0.3179, 0.8085, 0.0852], ["O", 0.0324, 0.3681, 0.4842], ["B", 0.2143, 0.6926, 0.3041], ["O", 0.6542, 0.8885, 0.9726], ["O", 0.2537, 0.6029, 0.8888], ["B", 0.0099, 0.7044, 0.7909], ["O", 0.7887, 0.0722, 0.4757], ["B", 0.6409, 0.2563, 0.2862], ["O", 0.5784, 0.5075, 0.1804], ["O", 0.9623, 0.8011, 0.5052], ["O", 0.5942, 0.9852, 0.4019], ["O", 0.9198, 0.2147, 0.4755], ["O", 0.1803, 0.9434, 0.9913], ["Si", 0.809, 0.1649, 0.8301], ["B", 0.396, 0.6396, 0.2758], ["B", 0.3107, 0.0129, 0.3776], ["O", 0.429, 0.7131, 0.5666], ["O", 0.6589, 0.1612, 0.2312], ["B", 0.7216, 0.6914, 0.5891], ["O", 0.6583, 0.3385, 0.6139], ["Si", 0.4085, 0.083, 0.8838], ["O", 0.5817, 0.1419, 0.0544], ["O", 0.4161, 0.0316, 0.3487], ["B", 0.1331, 0.0441, 0.9918], ["O", 0.8862, 0.9556, 0.59], ["O", 0.1825, 0.132, 0.0407], ["O", 0.1801, 0.5989, 0.2547], ["B", 0.302, 0.5037, 0.9015], ["O", 0.8225, 0.3766, 0.708], ["O", 0.989, 0.589, 0.2153], ["O", 0.7451, 0.653, 0.4869], ["O", 0.7412, 0.1993, 0.7204], ["O", 0.8932, 0.0651, 0.8122], ["B", 0.5468, 0.3477, 0.6139], ["B", 0.4131, 0.0031, 0.6752], ["O", 0.926, 0.7779, 0.7917], ["O", 0.8048, 0.706, 0.6627], ["B", 0.0328, 0.5029, 0.7492], ["B", 0.7244, 0.4293, 0.3443], ["B", 0.3987, 0.7318, 0.0886], ["O", 0.8058, 0.8574, 0.0813], ["B", 0.5345, 0.7392, 0.5467], ["B", 0.0898, 0.4448, 0.4273], ["B", 0.162, 0.8841, 0.3168], ["O", 0.5434, 0.278, 0.3372], ["O", 0.2912, 0.6873, 0.6938], ["O", 0.2641, 0.9226, 0.3333], ["O", 0.3003, 0.8123, 0.8681], ["O", 0.8974, 0.9539, 0.2222], ["O", 0.4918, 0.3292, 0.519], ["O", 0.1536, 0.5192, 0.4831], ["B", 0.9755, 0.8926, 0.5685], ["O", 0.5355, 0.1163, 0.8692], ["O", 0.0798, 0.0331, 0.7655], ["B", 0.5136, 0.4919, 0.0903], ["B", 0.7928, 0.9741, 0.5291], ["O", 0.4924, 0.3751, 0.7079], ["O", 0.837, 0.6819, 0.2921], ["O", 0.8822, 0.2718, 0.8616], ["B", 0.0003, 0.05, 0.8414], ["B", 0.8866, 0.1142, 0.4412], ["O", 0.0762, 0.4507, 0.3169], ["B", 0.5546, 0.6604, 0.9819], ["B", 0.4262, 0.4611, 0.7338], ["O", 0.5562, 0.8048, 0.4589], ["O", 0.1125, 0.743, 0.8059], ["O", 0.9972, 0.4056, 0.7892], ["O", 0.0867, 0.671, 0.5822], ["O", 0.4065, 0.6503, 0.1641], ["B", 0.5067, 0.0529, 0.4095], ["O", 0.0304, 0.0571, 0.9488], ["B", 0.121, 0.5631, 0.5808], ["O", 0.4299, 0.5504, 0.6675], ["B", 0.7141, 0.9187, 0.0622], ["B", 0.168, 0.1262, 0.4922], ["O", 0.3215, 0.7006, 0.3309], ["B", 0.9001, 0.3531, 0.7868], ["Si", 0.2984, 0.8858, 0.9777], ["O", 0.7139, 0.8962, 0.5248], ["O", 0.3919, 0.9787, 0.9631], ["B", 0.0954, 0.0232, 0.6557], ["O", 0.952, 0.7732, 0.1667], ["O", 0.1405, 0.7742, 0.3245], ["B", 0.6194, 0.8961, 0.4619], ["B", 0.7396, 0.3047, 0.6813], ["O", 0.6866, 0.9991, 0.1339], ["B", 0.6422, 0.101, 0.1399], ["O", 0.3684, 0.0504, 0.7591], ["B", 0.8201, 0.7638, 0.7568], ["O", 0.0821, 0.9528, 0.2838], ["O", 0.9551, 0.0534, 0.378], ["O", 0.4431, 0.4051, 0.0932], ["O", 0.5345, 0.5512, 0.9974], ["B", 0.2689, 0.1977, 0.0168], ["O", 0.8193, 0.4787, 0.3738], ["O", 0.9847, 0.5953, 0.7869], ["B", 0.3842, 0.6494, 0.645], ["O", 0.7267, 0.3275, 0.2977], ["O", 0.5134, 0.1449, 0.4738], ["O", 0.4782, 0.7373, 0.0106], ["O", 0.4629, 0.5693, 0.3289], ["O", 0.1372, 0.109, 0.5998], ["B", 0.516, 0.251, 0.4426], ["O", 0.6151, 0.7061, 0.6179], ["O", 0.331, 0.1809, 0.9236], ["O", 0.0757, 0.9252, 0.6031], ["B", 0.0213, 0.2604, 0.4633], ["O", 0.2588, 0.0776, 0.4524], ["O", 0.3658, 0.4512, 0.8268], ["B", 0.8856, 0.8632, 0.1584], ["O", 0.645, 0.6955, 0.9277], ["Si", 0.8346, 0.6073, 0.4028], ["O", 0.1158, 0.5015, 0.6735], ["O", 0.2802, 0.4516, 0.9973], ["B", 0.9272, 0.6817, 0.2237], ["O", 0.6296, 0.4862, 0.3632], ["O", 0.722, 0.1346, 0.9243], ["B", 0.6804, 0.8003, 0.9061], ["B", 0.9764, 0.9833, 0.2948], ["O", 0.956, 0.6147, 0.4566], ["O", 0.1132, 0.2024, 0.4331]]}, "structure_after_r2scan": {"lattice_angstrom": [[12.025, -0.058, 0.011], [-0.058, 11.763, -1.38], [0.011, -1.38, 14.004]], "sites_fractional": [["B", 0.086, 0.5304, 0.285], ["Si", 0.2229, 0.7166, 0.8052], ["B", 0.993, 0.6959, 0.5252], ["O", 0.7178, 0.7925, 0.7838], ["O", 0.2721, 0.3497, 0.0114], ["B", 0.5573, 0.5377, 0.2324], ["B", 0.6549, 0.1528, 0.9857], ["O", 0.4881, 0.0731, 0.6284], ["B", 0.3489, 0.4335, 0.0054], ["O", 0.346, 0.8262, 0.0594], ["O", 0.0009, 0.3199, 0.4252], ["B", 0.2252, 0.6813, 0.3009], ["O", 0.6956, 0.88, 0.9508], ["O", 0.2176, 0.6075, 0.8578], ["B", 0.9968, 0.7203, 0.7721], ["O", 0.8124, 0.0035, 0.4462], ["B", 0.6464, 0.2354, 0.2949], ["O", 0.601, 0.519, 0.1404], ["O", 0.9805, 0.8097, 0.5258], ["O", 0.561, 0.9871, 0.4392], ["O", 0.9331, 0.1659, 0.4909], ["O", 0.2076, 0.974, 0.0139], ["Si", 0.8226, 0.1796, 0.8574], ["B", 0.4039, 0.6666, 0.2097], ["B", 0.2608, 0.0107, 0.4578], ["O", 0.4118, 0.7144, 0.5925], ["O", 0.6383, 0.1247, 0.2423], ["B", 0.7132, 0.7072, 0.5644], ["O", 0.6624, 0.267, 0.644], ["Si", 0.4465, 0.0809, 0.9038], ["O", 0.6359, 0.1462, 0.0795], ["O", 0.3613, 0.9729, 0.4212], ["B", 0.1471, 0.0604, 0.9892], ["O", 0.8713, 0.9691, 0.598], ["O", 0.1849, 0.1721, 0.0071], ["O", 0.1939, 0.569, 0.2934], ["B", 0.3018, 0.5377, 0.8741], ["O", 0.826, 0.3456, 0.7243], ["O", 0.0126, 0.5833, 0.2349], ["O", 0.7331, 0.6786, 0.4665], ["O", 0.7388, 0.1805, 0.7663], ["O", 0.8991, 0.0657, 0.8422], ["B", 0.5641, 0.3165, 0.629], ["B", 0.4639, 0.0493, 0.706], ["O", 0.9131, 0.794, 0.764], ["O", 0.8016, 0.7251, 0.6277], ["B", 0.0181, 0.503, 0.7336], ["B", 0.7037, 0.4332, 0.3046], ["B", 0.4292, 0.7484, 0.0558], ["O", 0.7986, 0.8012, 0.0617], ["B", 0.513, 0.7478, 0.5641], ["B", 0.0606, 0.4136, 0.4102], ["B", 0.1291, 0.8674, 0.357], ["O", 0.6066, 0.2689, 0.388], ["O", 0.2804, 0.676, 0.7008], ["O", 0.1629, 0.9707, 0.411], ["O", 0.2964, 0.8176, 0.8718], ["O", 0.8948, 0.9052, 0.1981], ["O", 0.5181, 0.2981, 0.5394], ["O", 0.1172, 0.4853, 0.4845], ["B", 0.9705, 0.913, 0.5916], ["O", 0.5704, 0.1312, 0.9193], ["O", 0.0897, 0.0793, 0.8007], ["B", 0.5423, 0.5053, 0.0557], ["B", 0.7895, 0.9653, 0.5287], ["O", 0.5102, 0.384, 0.7066], ["O", 0.8467, 0.6788, 0.3045], ["O", 0.9056, 0.2905, 0.8634], ["B", 0.0095, 0.0592, 0.8643], ["B", 0.8988, 0.0709, 0.4252], ["O", 0.0562, 0.4349, 0.319], ["B", 0.5834, 0.6503, 0.9521], ["B", 0.438, 0.4738, 0.7234], ["O", 0.5128, 0.8278, 0.5073], ["O", 0.1003, 0.7653, 0.7954], ["O", 0.0021, 0.4169, 0.7831], ["O", 0.0541, 0.6543, 0.5924], ["O", 0.4516, 0.6909, 0.1276], ["B", 0.4595, 0.0344, 0.428], ["O", 0.0428, 0.0365, 0.9507], ["B", 0.0837, 0.539, 0.5754], ["O", 0.439, 0.5521, 0.6643], ["B", 0.7301, 0.8865, 0.0449], ["B", 0.1595, 0.1561, 0.5726], ["O", 0.3051, 0.7123, 0.242], ["B", 0.9112, 0.3519, 0.7912], ["Si", 0.3168, 0.8995, 0.9775], ["O", 0.6886, 0.9183, 0.5432], ["O", 0.4204, 0.9844, 0.9654], ["B", 0.0855, 0.0653, 0.702], ["O", 0.9088, 0.6983, 0.1508], ["O", 0.1752, 0.7662, 0.3672], ["B", 0.5868, 0.9123, 0.4966], ["B", 0.7406, 0.2653, 0.7127], ["O", 0.6951, 0.9704, 0.1202], ["B", 0.6582, 0.0812, 0.1455], ["O", 0.4365, 0.0206, 0.7872], ["B", 0.8084, 0.7692, 0.7261], ["O", 0.0421, 0.8593, 0.2927], ["O", 0.9504, 0.0408, 0.3374], ["O", 0.4508, 0.4326, 0.0467], ["O", 0.5845, 0.5477, 0.9799], ["B", 0.2721, 0.2332, 0.9823], ["O", 0.7969, 0.4798, 0.3523], ["O", 0.9705, 0.6069, 0.7691], ["B", 0.3789, 0.6463, 0.6542], ["O", 0.7005, 0.3189, 0.259], ["O", 0.4573, 0.1448, 0.4152], ["O", 0.4993, 0.7298, 0.9772], ["O", 0.4599, 0.5965, 0.258], ["O", 0.1128, 0.1562, 0.6613], ["B", 0.5305, 0.2337, 0.4475], ["O", 0.6075, 0.7083, 0.5984], ["O", 0.3571, 0.1823, 0.9238], ["O", 0.0589, 0.9593, 0.6457], ["B", 0.0194, 0.2393, 0.4783], ["O", 0.2507, 0.0894, 0.5436], ["O", 0.3737, 0.4831, 0.805], ["B", 0.8677, 0.801, 0.1392], ["O", 0.663, 0.6764, 0.891], ["Si", 0.8283, 0.6147, 0.3943], ["O", 0.0794, 0.4801, 0.6491], ["O", 0.315, 0.5242, 0.9671], ["B", 0.9251, 0.6541, 0.2315], ["O", 0.6133, 0.5026, 0.3038], ["O", 0.7553, 0.1881, 0.9582], ["B", 0.6937, 0.7834, 0.8767], ["B", 0.9623, 0.9349, 0.2769], ["O", 0.9435, 0.615, 0.4533], ["O", 0.1217, 0.2275, 0.5159]]}, "run_times": ["r²SCAN and HSE06 on the channel's crystal in our DFT code (4 atoms): 11 s on 16 vCPUs (Intel Xeon).", "melt, quench and vibrations of the glass with PET-MAD, 6 runs (130 atoms): 2,673 to 3,858 s each on 4 vCPUs (AMD EPYC).", "r²SCAN relaxation of the glass in our DFT code, 6 runs (130 atoms): 301 to 851 s each on 16 vCPUs (AMD EPYC).", "levels of the glass in our DFT code, once with HSE06 and twice with dielectric-dependent PBE0, 6 runs (130 atoms): 257 to 444 s each on 16 vCPUs (AMD EPYC).", "melt and quench of the insulator on the channel with PET-MAD, 10 runs (312 atoms): 668 to 2,491 s each on 16 vCPUs (AMD EPYC, Intel Xeon).", "r²SCAN relaxation of the stack in our DFT code, 10 runs (402 atoms): 448 to 689 s each on 16 vCPUs (AMD EPYC, Intel Xeon)."]}